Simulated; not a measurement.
{"material": "amorphous Sn₅₇Zn₂₀Ga₁₄Al₉ oxide", "nominal_atomic_percent": {"Al": 3.35, "Ga": 5.21, "O": 62.76, "Sn": 21.23, "Zn": 7.45}, "how_its_cells_were_made": "The learned potential PET-MAD-S 1.6 cooled 6 melts of about 99 atoms (starting temperature 3200 to 3600 K) at 71 to 80 K/ps, with its pressure corrected to DFT's, to 45% of their starting temperature, and then to 300 K in a few ps. VASP, in r²SCAN+rVV10 without spin, then relaxed each glass's atoms and volume at 0 K. Springs kept the hot anions from pairing. So fast a quench leaves more disorder than a real glass has, and the composition may really crystallise or unmix.", "cell": "Number 1 of 6. One cell's values scatter about the glass's.", "atoms_in_the_cell": {"Al": 3, "Ga": 5, "O": 62, "Sn": 21, "Zn": 8}, "structure": {"method": "A learned potential's quench, last relaxed in r²SCAN+rVV10 by our DFT code.", "cubic_cell_side_angstrom": 10.808, "positions_angstrom": {"Al": [[2.62, 2.19, 7.18], [4.45, 8.0, 4.72], [5.79, 3.18, 7.89]], "Ga": [[4.94, 2.82, 5.2], [6.72, 9.68, 3.02], [4.34, 0.95, 2.22], [7.64, 8.45, 0.11], [6.82, 2.89, 10.52]], "O": [[1.38, 8.4, 6.98], [5.99, 0.39, 2.46], [2.37, 0.55, 6.58], [0.41, 10.76, 10.62], [9.94, 2.65, 9.76], [4.34, 2.57, 6.97], [0.29, 5.94, 5.87], [4.23, 2.77, 1.61], [1.45, 4.44, 3.35], [2.92, 6.88, 4.79], [1.51, 2.48, 0.8], [3.81, 1.79, 4.13], [3.64, 8.43, 0.54], [7.87, 6.55, 10.8], [6.23, 3.17, 3.78], [8.95, 8.11, 5.66], [1.88, 3.27, 5.97], [3.89, 0.6, 0.28], [0.24, 2.13, 3.73], [0.18, 4.8, 0.83], [9.18, 2.91, 6.5], [7.39, 1.17, 10.5], [4.16, 4.5, 4.66], [3.73, 5.63, 1.88], [9.0, 4.16, 2.93], [4.71, 10.74, 8.35], [8.91, 0.17, 8.62], [2.78, 0.0, 2.66], [2.14, 2.42, 8.88], [9.17, 9.35, 0.44], [10.22, 7.94, 8.89], [6.96, 1.78, 7.7], [10.68, 4.91, 8.57], [2.31, 9.87, 9.26], [6.37, 9.34, 9.9], [8.12, 5.46, 5.09], [6.57, 8.41, 1.61], [6.19, 5.98, 2.69], [9.6, 1.63, 1.62], [4.11, 8.26, 3.01], [5.21, 2.76, 9.6], [5.36, 7.2, 6.05], [6.14, 8.85, 4.53], [4.11, 8.12, 8.44], [9.03, 6.94, 2.6], [2.43, 5.66, 7.39], [0.27, 7.77, 3.77], [10.15, 0.08, 5.61], [0.29, 10.34, 2.77], [1.76, 6.97, 9.59], [8.09, 1.49, 4.63], [8.56, 9.81, 3.14], [0.93, 8.2, 1.16], [5.13, 5.09, 8.12], [6.41, 3.75, 6.24], [2.75, 4.53, 10.26], [7.46, 7.25, 7.99], [3.48, 9.32, 5.44], [6.73, 4.05, 1.09], [7.22, 10.14, 6.84], [7.4, 4.06, 9.07], [5.14, 6.4, 10.4]], "Sn": [[2.19, 5.16, 5.36], [10.7, 3.31, 2.17], [3.43, 2.52, 10.52], [9.64, 6.63, 4.63], [0.76, 8.81, 10.03], [5.04, 4.29, 2.64], [9.43, 0.82, 10.52], [7.94, 5.51, 1.79], [8.71, 0.89, 6.65], [9.7, 0.59, 3.73], [4.25, 9.67, 9.98], [2.98, 9.57, 7.38], [3.54, 6.2, 9.02], [7.11, 8.23, 6.25], [6.76, 0.09, 8.68], [4.94, 7.23, 1.52], [0.61, 6.68, 7.85], [0.82, 3.76, 9.9], [7.99, 3.5, 4.88], [10.07, 8.71, 2.23], [6.7, 5.96, 9.19]], "Zn": [[1.3, 0.59, 1.43], [2.9, 0.15, 4.68], [2.03, 2.61, 4.13], [1.91, 5.38, 1.58], [9.17, 3.7, 8.21], [5.45, 5.4, 6.07], [1.52, 8.2, 5.1], [2.52, 8.93, 2.13]]}}, "density": {"method": "The volume that VASP's r²SCAN+rVV10 gave after the learned potential's quench.", "known_error": "It was 4% from the measured density (root mean square) in 45 oxide glasses and dense films.", "g_per_cm3": 5.84}, "thermal_conductivity": {"method": "Calculated by the harmonic theory of Allen and Feldman, in r²SCAN+rVV10 without spin, by our plane-wave PAW DFT code. That relaxed the cell's atoms again at its volume, to 0.003 eV/Å, and found its force constants by perturbation theory, at 500 eV and Γ. They were interpolated to 4×4×4 wavevectors, with the long-ranged forces of the Born charges. A mode's diffusivity sums its couplings to the others by the heat flux, and we gave that sum's delta function a Gaussian's standard deviation of 1.1 meV, which is four spacings of the lower half of the modes. The modes have Bose–Einstein statistics, and the structure is frozen at every temperature. Anharmonicity, the long free paths of sound waves, any electrons' heat and a film's interfaces are left out.", "known_error": "It usually reads low, and it failed its check on films. For about 55 bulk oxide glasses at room temperature, it gave a median 0.8 of the measured value, and 0.65 to 1.1 for eight in ten. About a quarter of those were measured as diffusivities, which we multiplied by our own heat capacities. For 19 oxide and nitride films the median was 0.8 too, but that range was 0.5 to 1.6, and it predicted the changes between one laboratory's films no better than assuming none. In–Zn and In–Ga–Zn oxides read 0.45 to 0.75, and no oxide of Hf or Zr could be checked. Other temperatures are nearly unchecked, and the cold values can be much lower still, as Si₃N₄'s was at 100 K.", "at_300_k_w_per_m_k": 0.736, "along_x_y_and_z_at_300_k_w_per_m_k": [0.675, 0.752, 0.78], "by_temperature_w_per_m_k": {"100 K": 0.399, "150 K": 0.531, "200 K": 0.624, "250 K": 0.689, "300 K": 0.736, "400 K": 0.794, "500 K": 0.826, "600 K": 0.845}}, "dielectric_response": {"method": "Perturbation theory in r²SCAN+rVV10 by our DFT code, on a shifted 2×2×2 mesh, with the ions' part from the harmonic modes at Γ. One soft mode can dominate that part in a cell.", "known_error": "These weren't themselves checked against measurements. In 356 oxide cells both constants were a median 2% above those of a method in VASP, whose static constant erred by about 25% against measured oxides. That one was 1.6 to 1.8 times too high for five of nine films with much La or Zr, and only 0.4 to 0.6 of the four highest measured constants, those of Nb₂O₅, SrTa₂O₆, LaLuO₃ and a bismuth borate.", "electronic_dielectric_constant": 3.95, "static_dielectric_constant": 12.6, "mean_born_charges_e": {"Al": 3.0, "Ga": 2.93, "O": -2.0, "Sn": 3.97, "Zn": 2.12}}, "run_times": ["r²SCAN+rVV10 relaxation, perturbation theory with a field and Allen–Feldman sums in our DFT code (99 atoms): 634 s on 16 vCPUs (AMD EPYC)."]}